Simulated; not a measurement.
{"stack_from_the_bottom_up": "Mo(001) | W(001)", "subject": "The electrical resistance and the adhesion of a clean, sharp join of two conductors, as at the floor of a via in a chip's wiring.", "series": ["Sharp joins of Mo and W (what changes is their faces or their orientation, and with those the strains of the match)", "Sharp joins with Mo(001) (what changes is the other conductor, and with it the match of the lattices)", "Sharp joins with W(001) (what changes is the other conductor, and with it the match of the lattices)"], "method": {"structure": "Plane-wave PAW r²SCAN in our DFT code, at 0 K, with a smooth cutoff centred on 450 eV and no spin–orbit coupling. The slab has 28 atoms and 20 Å², with vacuum beyond it and a dipole correction. Its crystals share one plane lattice, at which each bulk was relaxed along the normal. Each lead's outer planes keep that bulk's spacing, and the upper ones move as one block. The rest was relaxed with 38 k-points in the plane and 0.2 eV of Gaussian smearing, without spin.", "search": "The learned potentials PET-MAD-XS and PET-MAD proposed forms, in 360 relaxations and short anneals. Those varied each crystal's translation and twin, and the number of each lead's atoms at its face (by whole formula units), which come from or go to its bulk. 2 of 2 independent searches ended within 0.01 J/m² of PET-MAD's lowest. r²SCAN relaxed 1 form, and the lowest that kept both leads' crystals whole is given. The faces, their terminations and orientation, and the repeat were chosen, and not searched. The interfaces were kept sharp, so mixing and reaction weren't tried.", "resistance": "Landauer transmission at zero bias between two semi-infinite perfect crystals, from plane-wave PAW DFT in our DFT code, in r²SCAN, PBEsol, LAK (the meta-GGA of Lebeda, Aschebrock and Kümmel) and PBEsol+SOC (with spin–orbit coupling), all on one structure. The junction's potential comes from a slab of 54 atoms, with about 15 Å or more of each crystal, k-points that span 38 Å or more, a Gaussian smearing of 0.1 eV and no search for lower electronic states. Each crystal's potential comes from a bulk run of its own. The plane waves fade out smoothly around 450 eV in r²SCAN, 330 eV in PBEsol, 570 eV in LAK and 330 eV in PBEsol+SOC. The conductance per area, G, is averaged over the electrons' energies at 300 K, with the atoms at rest, and is summed over 3,473 inequivalent k-points in r²SCAN, which the program refined. With G₁ and G₂ the perfect crystals' ballistic conductances, the specific resistance is 1/G − (1/G₁ + 1/G₂)/2, a formula that takes the arriving electrons' directions to be randomised. 1 fΩ m² is 10⁻¹⁵ Ω m².", "adhesion": "The work of adhesion parts two materials. A bare lead is left with a perfect, pure face, for which any atoms come from or go to its bulk. Each half keeps the stack's plane lattice, and was shaken and relaxed by r²SCAN, with no search for reconstructions. The energies are single points with 80 k-points and 0.15 eV of smearing, extrapolated to none, each with a search for lower electronic states, which tries other magnetic orders in r²SCAN only. PBEsol and RPBE use r²SCAN's structures, scaled evenly to their own mean volume of the two leads."}, "checks_and_errors": {"resistance": "This method missed its lab check. On sharp joins of 27 pairs of elemental metals, the main method differed from the resistances measured in cold, mostly sputtered multilayers by a factor of 1.8 on average, with 16 too high, and several off by over threefold. A magnet counted by a quarter of the sum of its two spins' resistances. Without the 4 pairs that mix most in those samples the mean factor was 1.6. Where two pairs' measurements differ by over 75%, it ordered them rightly 83% of the time. Through a layer of h-BN it was many orders of magnitude under the one measurement, whose transferred sheet may not have been in clean contact. We found no usable measurement for a conducting liner, a residue or a compound's join. As a second code, SIESTA with TBtrans repeated 88 of our smaller junctions in PBEsol, on the same structures and by the same formula. Of those, 53 had a liner or residue, and 81 were drawn at random. It gave no result on 2 more. It hadn't finished 2 more. Our DFT code's whole resistance differed from SIESTA's by a median 1.9%, and by at most 17%.", "adhesion": "Works of adhesion missed our lab check, on 12 similar pairs, nearly all with Cu. Clean cells at 0 K differed from the measurements, most of which were made hot, by 99% of their size on average (10 too high).", "our_tests_of_these_stacks": "In 12 stacks, longer leads with refined k-points moved the resistance by under 4%, but by 9% through graphene. In eight, denser k-points moved the work by under 1%. Relaxing 4 Å more of each lead moved the work by up to 3%, and the resistance by up to 4% in six joins and by 5, 9 and 21% through three crystalline films. In 12 joins drawn at random, a search of twice the effort from another seed found a form over 0.01 J/m² lower once, by 0.02 J/m². Another orientation can change both values far more.", "limits": "A real join is often rough, mixed or contaminated. A small repeat has no widely spaced misfit dislocations, and fixes the crystals' orientation and strain."}, "layers_in_r²SCAN": {"lower Mo": {"crystal": "bcc", "surface_cells": 2, "principal_strains_in_the_plane_percent": [0.3, 0.3], "strain_along_the_normal_percent": -0.2}, "upper W": {"crystal": "bcc", "surface_cells": 2, "principal_strains_in_the_plane_percent": [-0.3, -0.3], "strain_along_the_normal_percent": 0.2, "least_angle_between_its_closest_rows_and_those_of_the_crystal_below_deg": 0}, "atoms_added_to_the_lower_and_the_upper_lead's_perfect_face": [0, 0]}, "resistance": {"by_method": {"r²SCAN": {"specific_resistance_fOhm_m2": 0.25, "conductance_per_fOhm_m2": 0.819, "perfect_crystal's_ballistic_conductance_per_fOhm_m2": {"lower Mo": 1.24, "upper W": 0.882}, "percent_of_channels_reflected": {"lower Mo": 33.8, "upper W": 7.15}, "percent_that_must_reflect_for_want_of_a_channel_at_the_same_wavevector_of_this_cell": {"lower Mo": 29.0, "upper W": 1.0}, "program's_estimate_of_the_k_sum's_error_in_the_conductance_percent": 0.5}, "PBEsol": {"specific_resistance_fOhm_m2": 0.221, "conductance_per_fOhm_m2": 0.8813, "perfect_crystal's_ballistic_conductance_per_fOhm_m2": {"lower Mo": 1.27, "upper W": 0.959}, "percent_of_channels_reflected": {"lower Mo": 30.8, "upper W": 8.13}, "percent_that_must_reflect_for_want_of_a_channel_at_the_same_wavevector_of_this_cell": {"lower Mo": 26.0, "upper W": 2.0}, "program's_estimate_of_the_k_sum's_error_in_the_conductance_percent": 0.3}, "LAK": {"specific_resistance_fOhm_m2": 0.335, "conductance_per_fOhm_m2": 0.7172, "perfect_crystal's_ballistic_conductance_per_fOhm_m2": {"lower Mo": 1.2, "upper W": 0.78}, "percent_of_channels_reflected": {"lower Mo": 40.0, "upper W": 8.08}, "percent_that_must_reflect_for_want_of_a_channel_at_the_same_wavevector_of_this_cell": {"lower Mo": 36.0, "upper W": 1.0}, "program's_estimate_of_the_k_sum's_error_in_the_conductance_percent": 0.4}, "PBEsol+SOC": {"specific_resistance_fOhm_m2": 0.335, "conductance_per_fOhm_m2": 0.7428, "perfect_crystal's_ballistic_conductance_per_fOhm_m2": {"lower Mo": 1.25, "upper W": 0.819}, "percent_of_channels_reflected": {"lower Mo": 40.5, "upper W": 9.28}, "percent_that_must_reflect_for_want_of_a_channel_at_the_same_wavevector_of_this_cell": {"lower Mo": 35.0, "upper W": 1.0}, "program's_estimate_of_the_k_sum's_error_in_the_conductance_percent": 0.5}}, "range_across_methods_as_percent_of_their_mean": 40.2, "what_it_adds_to_a_via_of_10_by_10_nm_in_r²SCAN_ohm": 2.5, "specific_resistance_if_the_join_scattered_every_electron_at_random_from_r²SCAN's_leads_fOhm_m2": 0.971}, "adhesion": {"lower Mo | upper W": {"work_of_adhesion_J_m2": {"r²SCAN": 7.59, "PBEsol": 7.78, "RPBE": 6.67}, "work_functions_of_the_parted_faces_in_r²SCAN_eV": {"lower half": 4.04, "upper half": 4.35}}}, "with_copper_for_comparison": {"Cu(111) | Mo(001)": {"specific_resistance_fOhm_m2": {"r²SCAN": 0.816, "PBEsol": 0.803, "LAK": 0.829}, "work_of_adhesion_J_m2": {"r²SCAN": 3.32, "PBEsol": 3.56, "RPBE": 2.63}}}, "bonds_and_charges_in_r²SCAN": {"lower Mo | upper W": {"spacing_of_the_two_first_layers_A": 1.58, "their_ranges_of_heights_A": [0.0, 0.0], "pairs_of_the_two_materials": {"Mo-W": {"shortest_A": 2.74, "within_3.48_A": {"per_nm2": 60.1, "mean_A": 2.88}}}, "atoms_at_the_interface": {"lower Mo": {"Mo": {"atoms": 2, "mean_bader_charge_e": 0.05, "mean_hirshfeld_moment_muB": 0.04}}, "upper W": {"W": {"atoms": 2, "mean_bader_charge_e": -0.05, "mean_hirshfeld_moment_muB": -0.01}}}}, "the leads' deeper relaxed planes": {"lower Mo": {"Mo": {"atoms": 6, "mean_bader_charge_e": 0.01, "mean_hirshfeld_moment_muB": -0.02}}, "upper W": {"W": {"atoms": 6, "mean_bader_charge_e": 0.0, "mean_hirshfeld_moment_muB": 0.0}}}, "net_bader_charge_e_per_nm2": {"lower Mo": 0.6, "upper W": -0.6}}, "notes": ["r²SCAN found moments of up to 1.1 μB in the stack, 1.1 μB in the lower half and 0.8 μB in the upper half, counting the slab's far faces. The other methods' single points lost them, so those moments may be an artefact of r²SCAN."], "structure": {"about": "The relaxed slab. Its first 6 atoms and its next 6 are perfect crystal, which the lower and the upper lead continue.", "cell_A": [[4.4688, 0.0, 0.0], [0.0, 4.4688, 0.0], [0.0, 0.0, 34.0]], "atoms_A": [["Mo", 2.234, 0.0, 9.645], ["Mo", 0.0, 2.234, 9.645], ["Mo", 0.0, 0.0, 8.072], ["Mo", 2.234, 2.234, 8.072], ["Mo", 2.234, 0.0, 6.5], ["Mo", 0.0, 2.234, 6.5], ["W", 2.235, 2.233, 23.857], ["W", 0.001, -0.002, 23.857], ["W", 2.235, -0.002, 25.445], ["W", 0.001, 2.233, 25.445], ["W", 2.235, 2.233, 27.032], ["W", 0.001, -0.002, 27.032], ["Mo", 2.235, 0.0, 15.932], ["Mo", 0.0, 2.234, 15.932], ["Mo", 0.0, 0.0, 14.355], ["Mo", 2.234, 2.234, 14.355], ["Mo", 2.234, 0.0, 12.79], ["Mo", 0.0, 2.234, 12.79], ["Mo", 0.0, 0.0, 11.211], ["Mo", 2.234, 2.234, 11.211], ["W", 2.235, 2.234, 17.515], ["W", 0.0, -0.001, 17.515], ["W", 2.235, -0.001, 19.1], ["W", 0.0, 2.233, 19.1], ["W", 2.235, 2.233, 20.69], ["W", 0.0, -0.001, 20.69], ["W", 2.235, -0.001, 22.272], ["W", 0.001, 2.233, 22.272]]}, "run_times": ["r²SCAN relaxation of a bulk crystal, in our DFT code, 2 runs (1 atoms): 9 to 11 s each on 16 vCPUs (AMD EPYC).", "r²SCAN relaxation of the bulk crystals on their common plane lattice, in our DFT code (1 atoms): 49 s on 16 vCPUs (AMD EPYC).", "search for the stack's forms with the learned potentials PET-MAD-XS and PET-MAD, 2 runs (28 atoms): 122 to 135 s each on 16 vCPUs (AMD EPYC, Intel Xeon).", "r²SCAN relaxation of the stack, in our DFT code (28 atoms): 118 s on 16 vCPUs (AMD EPYC).", "r²SCAN single point, in our DFT code, 3 runs (14 to 28 atoms): 326 to 953 s each on 16 vCPUs (AMD EPYC).", "r²SCAN relaxation of one of the parted halves, in our DFT code, 2 runs (14 atoms): 45 to 47 s each on 16 vCPUs (AMD EPYC).", "PBEsol relaxation of a bulk crystal, in our DFT code, 2 runs (1 atoms): 10 to 12 s each on 16 vCPUs (AMD EPYC).", "PBEsol single point, in our DFT code, 2 runs (14 atoms): 45 to 59 s each on 16 vCPUs (AMD EPYC).", "RPBE relaxation of a bulk crystal, in our DFT code, 2 runs (1 atoms): 11 to 14 s each on 16 vCPUs (AMD EPYC).", "RPBE single point, in our DFT code, 2 runs (14 atoms): 65 to 70 s each on 16 vCPUs (AMD EPYC).", "PBEsol single point, in our DFT code (28 atoms): 18 s on one H200.", "RPBE single point, in our DFT code (28 atoms): 18 s on one H200.", "r²SCAN transmission in our DFT code, 2 runs (54 atoms): 417 to 2,295 s each on 16 vCPUs (AMD EPYC).", "PBEsol transmission in our DFT code, 2 runs (54 atoms): 339 to 2,817 s each on 16 vCPUs (AMD EPYC).", "LAK transmission in our DFT code, 2 runs (54 atoms): 449 to 2,269 s each on 16 vCPUs (AMD EPYC, Intel Xeon).", "PBEsol+SOC transmission in our DFT code, 2 runs (54 atoms): 60 to 369 s each on one H200."]}